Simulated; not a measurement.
{"formula": "ScTa2Al4", "space_group": "I4/mmm", "property": "core-level shift in X-ray photoemission", "of": {"line": "Ta 4f", "reference": "tantalum, in space group 229"}, "method": {"name": "r²SCAN without spin–orbit coupling, with a core electron lifted to the Fermi level on one atom in a supercell of 28 atoms, and the valence electrons relaxed (ΔSCF). Our own script subtracts the reference crystal's result", "program": "VASP 6.6.1", "known_error": "In our tests on 43 lines of metals it missed the measured shifts by 0.3 eV on average, and Pd's and Pt's in intermetallics were about 0.6 too high."}, "notes": ["A positive shift is a higher binding energy than the reference's. The initial-state part is from the level's depth in the ground state, and the screening part is positive where the hole is screened less well than in the reference. Satellites, vibrations and surfaces are left out.", "The level's depth is from the crystal's own cell, and the screening part from two runs of the supercell with the same settings, with the hole and without. There the hole's atom is a species of its own, and the others may have softer PAW files.", "The reference was calculated at its measured structure."], "structure": {"cell": {"a": 6.749, "c": 5.422}, "sites": [["Sc", "2a", 0, 0, 0], ["Ta", "4d", 0, 0.5, 0.25], ["Al", "8h", 0.3033, 0.3033, 0]], "relaxed_in": "r²SCAN", "starting_structure": "a calculated one from the Alexandria database"}, "values": {"binding_energy_from_the_fermi_level_eV": 22.03, "binding_energy_shift_eV": 0.43, "initial_state_part_eV": 0.35, "screening_part_eV": 0.08, "counted_from": "the Fermi level", "reference_counted_from": "the Fermi level"}, "ground_state": {"method": "r²SCAN", "program": "our DFT code", "energy_above_hull_meV_per_atom": 25, "magnetic_order": "none"}, "run_times": {"this_property": ["VASP, r²SCAN ground state with its core levels, 2 runs: 19 s (1 atom, 23×23×23 k-mesh) and 71 s (7 atoms, 9×9×9 k-mesh) on 16 vCPUs (AMD EPYC).", "VASP, r²SCAN ΔSCF core-level binding energy from a ground state and a core-hole run, 2 runs: 4.4 min (28 atoms, 75 k-points) and 5.0 min (27 atoms, 4×4×4 k-mesh) on 16 vCPUs.", "Together these used 2.9 vCPU-hours.", "Its runs, timed or not, include those on its reference."]}}